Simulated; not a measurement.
{"step": "CH3* → CH2* + H*", "face": "CoSi(100)", "about": "Part of a network of reactions for the thermal atomic layer deposition of CoSi on itself. The slab was cut from the crystal at rev-vdW-DF2's lattice (a = 4.419 Å), and is 7.5 Å thick, with its lowest 50% of atoms held and Co and Si outermost. In rev-vdW-DF2 it had the lowest surface energy, by only 1 to 3%, of 29 endings of 6 low-index faces that aren't polar, each in its smallest cell, at chemical potentials midway between those of the film's equilibria with its two neighbouring solids. In rev-vdW-DF2's tests of this slab with Cl, CO and an adatom, a finer k-mesh than the energies' moved an energy of adsorption by up to 0.008 eV (0.5%), a wider cell (where the site was the same) by 0.005 eV (0.3%), and more held layers by 0.01 eV (0.7%), where the percentages are of those energies' mean size. The clean slab has no moment in rev-vdW-DF2, but r²SCAN+rVV10 has a magnetic state that is 20 meV an atom lower, which isn't used.", "method": "Plane-wave PAW DFT in our DFT code. rev-vdW-DF2 made the structures and vibrations, from starts that learned potentials proposed, and r²SCAN+rVV10, optB88-vdW and RPBE are single points on those structures. optB88-vdW is close kin to rev-vdW-DF2, so their agreement shows little, and RPBE has no dispersion, so it binds large fragments too weakly. A star marks what is adsorbed. Each fragment is alone in its cell on a clean face, where a film that grows is crowded and rough. Energies are electronic, with no zero-point energy unless they say so. The slab is Co48Si48, with its lowest 48 atoms held, in a cell of 1.17 nm² by 22.5 Å, with a dipole correction. Its k-mesh is 2×2 shifted for structures and 3×3 for energies, which are extrapolated from a Gaussian smearing of 0.2 eV. Each energy had a search for lower electronic states. rev-vdW-DF2's also tested for a magnet, and the other methods have spin only where it found one. Wavenumbers are with the slab held still, so by the reduced mass the stretch of a bond to one of its atoms is too low, by up to about half where that atom is much the lighter. Reactants and products are each at their lowest found, and apart, from runs that aren't among those timed here. Atoms count as bonded within 1.22 times the sum of their covalent radii plus 0.1 Å, and hollows of different stacking aren't told apart.", "search": "The learned potential PET-MAD began 18 scans and 40 guesses with the bonds half made, and refined the lowest, which it also tried at 24 other places. Another learned potential climbed from 32 copies of the lowest tops. DFT tried 2 of the lowest paths, and a lower one may exist. Moves between sites and conformers are taken to be faster than the step. One calculator jumped between all these structures, which is the likely cause of any warning on its trajectory's energy.", "known_errors": ["Against 15 barriers of small molecules on Ru, Rh, Ir and NiAl, derived from measurements (three are those of functionals that match molecular beams, one of them RPBE), the mean absolute error was 0.41 eV (46% of the mean size) in rev-vdW-DF2, 0.50 (55%) in r²SCAN+rVV10, 0.35 (39%) in optB88-vdW and 0.16 (18%) in RPBE. On average rev-vdW-DF2 put the 7 from the gas 0.56 eV (77%) too low, the 5 splittings on the surface 0.29 eV (31%) too low and the 3 recombinations 0.28 eV (22%) too high. In rev-vdW-DF2, 29 differences between them of over 0.2 eV (0.87 on average) were 58% off, and 86% had the right sign. So rev-vdW-DF2 missed our pass mark (0.2 eV and 25%, with differences under 50% off and 85% right in sign). RPBE met it. Trends between faces are barely tested. No measured case had a halogen, a precursor or a large ligand, or was on Mo or a silicide.", "A random 162 steps were searched again on PET-MAD alone, about three times as hard and from another seed. In rev-vdW-DF2 its top was over 0.1 eV lower (about 14% of a typical barrier) in 24, and that much higher in 11. Only 10 of the lower ones were converged saddles that lead to the products, and those were at most 0.5 eV lower.", "As a test of the program alone, VASP made r²SCAN+rVV10 single points on the same structures for 1099 steps of smaller fragments without spin. Its barriers differed from our DFT code's by a mean 0.004 eV (0.6% of their mean size), and by at most 0.03."], "outcome": "The top is a saddle that was converged on DFT's forces, with a negative curvature along its mode. DFT relaxations from its two sides gave the structures before and after it. Those could stop at 0.05 eV/Å, so either may be a shelf and no true minimum.", "top_above_the_reactants_eV": {"rev-vdW-DF2": 0.5, "r²SCAN+rVV10": 0.57, "optB88-vdW": 0.53, "RPBE": 0.57, "range": "0.07 eV, 13% of their mean size (0.07 eV without RPBE)"}, "reaction_energy_eV": {"rev-vdW-DF2": 0.46, "r²SCAN+rVV10": 0.53, "optB88-vdW": 0.46, "RPBE": 0.51, "range": "0.07 eV, 14% of their mean size (0.07 eV without RPBE)", "signs": "agree"}, "rates": {"about": "By transition-state theory, at kT/h over the highest in free energy of the top and the two sides, with no tunnelling, diffusion or count of equivalent paths. Where two fragments meet, a constant is per site, and is to be multiplied by both coverages. The adsorbate's atoms vibrate harmonically on a rigid slab, with imaginary modes and those under 50 cm⁻¹ raised to that, which understates the entropy of what is loosely bound.", "°C": [200, 300, 400], "forward": {"rev-vdW-DF2_zero_point_change_to_the_top_eV": -0.11, "rev-vdW-DF2_prefactor_over_the_top_at_300_°C_per_s": "5.8e+12", "log10_rate_constant_per_s": {"rev-vdW-DF2": [8.5, 9.3, 9.9], "r²SCAN+rVV10": [7.9, 8.8, 9.4], "optB88-vdW": [8.2, 9.1, 9.7], "RPBE": [7.9, 8.8, 9.4], "range": [0.6, 0.5, 0.5], "range_without_RPBE": [0.6, 0.5, 0.5]}}, "backward": {"rev-vdW-DF2_zero_point_change_to_the_top_eV": -0.01, "rev-vdW-DF2_prefactor_over_the_top_at_300_°C_per_s": "1.0e+13", "log10_rate_constant_per_s": {"rev-vdW-DF2": [12.5, 12.7, 12.8], "r²SCAN+rVV10": [12.6, 12.7, 12.8], "optB88-vdW": [12.2, 12.4, 12.5], "RPBE": [12.4, 12.6, 12.7], "range": [0.4, 0.3, 0.3], "range_without_RPBE": [0.4, 0.3, 0.3]}}}, "in_rev-vdW-DF2": {"apart": {"CH3*": "C to 1 Co and 1 Si; H to 1 Co", "CH2*": "C to 1 Co and 1 Si", "H*": "H to 1 Co and 1 Si"}, "along_the_path": {"before": {"eV_against_the_top_on_the_structures_mesh": -0.47, "parting_C1–H2_Å": 1.17, "bonded": "C to 1 Co and 1 Si; H to 1 Co"}, "top": {"eV_against_the_top_on_the_structures_mesh": 0.0, "parting_C1–H2_Å": 1.79, "bonded": "C to 1 Co and 1 Si; H to 1 Co"}, "after": {"eV_against_the_top_on_the_structures_mesh": -0.12, "parting_C1–H2_Å": 2.32, "bonded": "C to 1 Co and 1 Si; H to 1 Co and 1 Si"}}, "at_the_top": {"bonds_to_the_slab_Å": {"C1–Si(s)": [1.88], "C1–Co(s)": [2.04], "H2–Co(s)": [1.5]}, "own_bonds_Å": {"C1–H3": 1.1, "C1–H4": 1.1}, "bader_charge_e": -0.85, "bader_charges_e": {"C1": -0.84, "H2": -0.09, "H3": 0.04, "H4": 0.03}, "work_function_eV": {"clean": 4.79, "with_it": 4.67}, "d_band_centre_of_the_bonded_atoms_when_clean_eV": -1.05, "largest_move_of_a_slab_atom_Å": 0.17, "wavenumbers_cm-1": "645i 175 323 369 584 700 856 942 1340 1899 2971 3049", "structure_Å": "C1 0.00 0.00 1.61; H2 1.44 -1.05 1.46; H3 0.42 0.79 2.25; H4 -0.47 -0.80 2.20; Si(s) -0.98 0.62 0.14; Co(s) 1.23 -0.51 0.07"}}, "run_times": ["a search for a fragment's poses with the learned potential PET-MAD (100 atoms): 134 s on 16 vCPUs (AMD EPYC).", "a search for a step's saddles with the learned potential PET-MAD (100 atoms): 1,145 s on 16 vCPUs (AMD EPYC).", "rev-vdW-DF2 search for a saddle and its ends in our DFT code, with the learned potential PET-MAD choosing the steps (100 atoms): 532 s on 16 vCPUs (AMD EPYC).", "rev-vdW-DF2 relaxation of a slab in our DFT code (96 atoms): 26 s on 16 vCPUs (AMD EPYC).", "rev-vdW-DF2 single point on a slab in our DFT code, with a search for lower electronic states, 3 runs (96 to 100 atoms): 20 to 676 s each on 16 vCPUs (AMD EPYC).", "r²SCAN+rVV10 single point on a slab in our DFT code, with a search for lower electronic states, 2 runs (96 to 100 atoms): 140 to 263 s each on 16 vCPUs (AMD EPYC).", "optB88-vdW single point on a slab in our DFT code, with a search for lower electronic states, 2 runs (96 to 100 atoms): 38 to 82 s each on 16 vCPUs (AMD EPYC).", "RPBE single point on a slab in our DFT code, with a search for lower electronic states, 2 runs (96 to 100 atoms): 33 to 49 s each on 16 vCPUs (AMD EPYC).", "searches for saddles and their ends with a learned potential, and not DFT (100 atoms): 18 s on one shared H100.", "rev-vdW-DF2 force constants of an adsorbate by finite differences in our DFT code (100 atoms): 455 s on 16 vCPUs (AMD EPYC)."]}